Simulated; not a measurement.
{"title": "GeCl₂(g) → GeCl₂*, at the two atoms of one dimer (bare Ge and bare Ge) on otherwise Cl-covered Si(001)-2×1", "sort": "addition to dangling bonds", "process": "epitaxy on Si from the vapour, or its doping, pretreatment or contamination", "equation": "GeCl₂(g) → GeCl₂*", "surface": "Cl-covered Si(001)-2×1: rows of dimers, eight to a cell. Each dangling bond bears Cl, except at the reacting site. The site is the two atoms of one dimer (Ge and Ge), which are bare. What it costs to uncover a site isn't counted. In the equation, * marks a group on the surface.", "molecules": ["dichlorogermylene"], "series": [{"series": "addition to dangling bonds, as the reaction changes (crystal: Si; face: (001)-2×1; cover of the other sites: Cl; at the two atoms of one dimer (bare Ge and bare Ge))", "what_changes": "the reaction", "here": "GeCl₂(g) → GeCl₂*"}, {"series": "addition to dangling bonds, as the cover of the other sites changes (reaction: GeCl₂(g) → GeCl₂*; crystal: Si; face: (001)-2×1; at the two atoms of one dimer (bare Ge and bare Ge))", "what_changes": "the cover of the other sites", "here": "Cl"}, {"series": "addition to dangling bonds, as the site's atoms change (reaction: GeCl₂(g) → GeCl₂*; crystal: Si; face: (001)-2×1; cover of the other sites: Cl; site: the two atoms of one dimer)", "what_changes": "the site's atoms", "here": "at the two atoms of one dimer (bare Ge and bare Ge)"}], "method": {"slab": "The slab has 7 atomic layers, and was built at the bulk's r²SCAN+rVV10 lattice constants. Its lowest two layers are held, as is the underside's ending of H. The top's reconstruction and cover were chosen, and weren't tested against others. For this record DFT relaxed all but the 64 held atoms of the slab's 158 (Ge₂Si₁₁₀H₃₂Cl₁₄), in a periodic cell of 15.37 by 15.37 Å at 90° (2.36 nm²) that is 27.5 Å high.", "dft": "Plane-wave PAW DFT in our DFT code, with a cutoff of 510 eV (around which the plane waves fade out), the single k-point (0.25, 0.25), Gaussian smearing of 0.02 eV and a dipole correction. Each gas is one molecule in a box, at the same cutoff. Structures were converged on r²SCAN+rVV10's own forces, to 0.03 eV/Å unless a doubt says otherwise, by our optimiser, in which a learned potential only chooses the next point. Each energy is then a single point with a search for lower electronic states, magnetic ones included. The values in HSE06-D3(BJ), rev-vdW-DF2, RPBE and ωB97M-V are such single points on r²SCAN+rVV10's structures, and not those methods' own minima or saddles. RPBE has no dispersion term, so can put a state that dispersion binds, as it does a large adsorbed molecule, far too high.", "search": "Paths were searched with the potential PET-MAD (PET-MAD-S 1.6, learned from r²SCAN without spin), with D3(BJ) added. From 1 choice of reacting atoms it relaxed 99 poses with the bonds half made, tried to climb from 7 of them to saddles, and drove the bonds from 10 other starts, and found 13 paths, repeats included. One of the lowest paths was then tried in DFT. A lower path, or another reaction altogether, may exist. Any barrier between the gas and the path's start wasn't searched for in DFT.", "zero_point_terms": "They are harmonic, from the vibrations of 9 atoms at and around the reacting bonds, with all the others held. Each is for r²SCAN+rVV10's own states, and needn't suit a method whose value is between others."}, "known_errors": ["This sort of step missed our check against measurements. Against the measured activation energy of acetylene's sticking on Si(001), with zero-point terms added and the lowest of our mechanisms, r²SCAN+rVV10 was 0.50 eV too low (311% of its size). On the same structures the error was 0.48 eV (302%) in HSE06-D3(BJ), 0.41 eV (255%) in rev-vdW-DF2, 0.01 eV (6%) in RPBE. An apparent activation energy of sticking is only a rough measure of the saddle's energy from the gas.", "In 94 random steps of this kind, a second search with two to four times the tries found a path more than 0.1 eV lower, or one with no barrier, in 6, where barriers averaged 1.0 eV. Six slower ones hadn't ended, and neither search can find a mechanism that wasn't among its routes.", "On our structures, mostly of non-metals, VASP's single points repeated 133 of r²SCAN+rVV10's barriers to 0.008 eV on average (1% of their mean size), and 159 reaction energies to 0.012 eV (1%). A finer k-mesh moved such values by under 0.01 eV on average (under 1%), and by 0.17 eV at most.", "Energies are electronic ones, extrapolated to no smearing, with no zero-point, thermal or entropy terms and no spin–orbit coupling. They hold for this slab and coverage, and the slab's size wasn't varied for this case."], "reacting_bonds": {"site_and_mechanism": "the Ge atom bridges the two sites", "bonds_to_form": ["Ge159–Ge11", "Ge159–Ge12"]}, "outcome": "No barrier was found along this path. DFT followed it downhill to the reacted state. It starts 0.23 eV below the reactants apart, with the gas's nearest atom 4.1 Å from one of the surface's. The gas can also stay whole, as the adsorbed complex, and the barrier from that is unknown.", "values": [{"quantity": "barrier from the path's start to its end", "definition": "No saddle was found, in r²SCAN+rVV10. The other methods didn't test that.", "eV": {"r²SCAN+rVV10": 0.0}}, {"quantity": "adsorption energy, with a bond of the step's already formed", "definition": "The energy of the adsorbed complex less that of the reactants apart. In that state Ge11–Ge159 formed already, so the step has begun. Only places near the reacting sites were searched.", "eV": {"r²SCAN+rVV10": -0.88, "HSE06-D3(BJ)": -1.01, "rev-vdW-DF2": -0.68, "RPBE": 0.02, "ωB97M-V": -0.77}, "agreement": "The slab's 4 methods with dispersion agree on the sign, and span 0.33 eV, or 37% of r²SCAN+rVV10's value.", "zero_point_term_to_add_eV": {"r²SCAN+rVV10": 0.03}}, {"quantity": "reaction energy", "definition": "The energy of the path's end less that of the reactants apart. It's negative where the step releases energy. The product is the minimum in which this path ends, and may not be the lowest.", "eV": {"r²SCAN+rVV10": -1.29, "HSE06-D3(BJ)": -1.32, "rev-vdW-DF2": -0.79, "RPBE": 0.02, "ωB97M-V": -1.0}, "agreement": "The slab's 4 methods with dispersion agree on the sign, and span 0.53 eV, or 41% of r²SCAN+rVV10's value.", "zero_point_term_to_add_eV": {"r²SCAN+rVV10": 0.05}}], "states": {"about": "All of these are r²SCAN+rVV10's, unless a key names another method. An atom's number is its place in the cell, and a bonded neighbour is any atom within about 1.3 times the sum of the covalent radii, which at a saddle can be a mere contact. Energies count from the surface before the step, with any arriving gas far away. Bader's charges are left out where their basins were doubtful, and on a slab with covalent bonds between like atoms, where their signs can mislead. Löwdin's are on another scale, and are too positive by the electrons that their orbitals miss, as their mean shows. A slab's gap and edges are those of the whole thin slab at its k-points, surface states and underside included, so they aren't the material's own. Those points omit Γ, so they can overstate even the slab's gap, and serve only to compare states. Where a molecule has no bound empty level, its LUMO is a state of its box. The dipole is the whole cell's, and is positive where its positive end is on top.", "in_order": [{"state": "the surface before the step", "is": "a minimum", "bonded_neighbours_Å": {"Ge11": "Si27 2.48, Si23 2.48, Ge12 2.48", "Ge12": "Si28 2.38, Si24 2.39, Ge11 2.48"}, "loewdin_charges_e": {"Ge11": -0.08, "Ge12": 0.21, "mean of all atoms": 0.04}, "gap_eV": {"r²SCAN+rVV10": 1.22, "HSE06-D3(BJ)": 1.66}, "band_edges_from_the_vacuum_eV": {"r²SCAN+rVV10": {"highest_filled": -6.21, "lowest_empty": -4.99}, "HSE06-D3(BJ)": {"highest_filled": -6.49, "lowest_empty": -4.83}}, "dipole_e_Å": -1.11}, {"state": "the arriving gas", "is": "a molecule of GeCl₂", "bonded_neighbours_Å": {"Ge159": "Cl160 2.18, Cl161 2.18"}, "loewdin_charges_e": {"Ge159": 0.61, "mean of all atoms": 0.05}, "homo_lumo_gap_eV": {"r²SCAN+rVV10": 3.62, "HSE06-D3(BJ)": 4.37}}, {"state": "the adsorbed complex", "is": "a minimum off the path, the lowest that was found with the gas whole, which may lie at another site", "energy_eV": -0.88, "lengths_Å": {"Ge159–Ge11": 2.54, "Ge159–Cl151": 3.36}, "bonded_neighbours_Å": {"Ge11": "Si23 2.41, Si27 2.42, Ge159 2.54, Ge12 2.58", "Cl151": "Si7 2.09", "Ge159": "Cl160 2.13, Cl161 2.13, Ge11 2.54"}, "loewdin_charges_e": {"Ge11": 0.0, "Cl151": -0.2, "Ge159": 0.72, "mean of all atoms": 0.04}, "gap_eV": {"r²SCAN+rVV10": 1.21, "HSE06-D3(BJ)": 1.67}, "dipole_e_Å": -0.97}, {"state": "the path's start", "is": "no minimum, but the point from which DFT's free relaxation began, as the potential's search placed it", "energy_eV": -0.23, "lengths_Å": {"Ge159–Ge11": 4.05, "Ge159–Ge12": 4.41}}, {"state": "the path's end", "is": "a minimum", "energy_eV": -1.29, "lengths_Å": {"Ge159–Ge11": 2.46, "Ge159–Ge12": 2.46}, "bonded_neighbours_Å": {"Ge11": "Si23 2.39, Si27 2.39, Ge159 2.46, Ge12 2.58", "Ge12": "Si24 2.39, Si28 2.39, Ge159 2.46, Ge11 2.58", "Ge159": "Cl161 2.14, Cl160 2.14, Ge11 2.46, Ge12 2.46"}, "loewdin_charges_e": {"Ge11": -0.08, "Ge12": -0.08, "Ge159": 0.63, "mean of all atoms": 0.04}, "gap_eV": {"r²SCAN+rVV10": 1.82, "HSE06-D3(BJ)": 2.21}, "dipole_e_Å": -1.21}]}, "structures": {"about": "Positions in Å of the reacting groups and the atoms that hold them, with the vacuum along +z. The slab is periodic in its plane, so two bonded atoms may be printed a cell apart. The minima and saddles are r²SCAN+rVV10's.", "the path's start": "Ge11 8.11 7.69 15.45; Ge12 10.48 7.69 14.68; Si23 7.78 5.84 13.82; Si24 11.45 5.72 13.75; Si27 7.78 9.53 13.83; Si28 11.45 9.66 13.75; Ge159 9.94 7.68 19.06; Cl160 9.75 5.88 20.28; Cl161 8.72 9.06 20.23", "the path's end": "Ge11 8.33 7.69 15.01; Ge12 10.91 7.69 15.02; Si23 7.77 5.71 13.79; Si24 11.45 5.71 13.79; Si27 7.77 9.66 13.79; Si28 11.45 9.66 13.79; Ge159 9.61 7.68 17.11; Cl160 9.61 5.99 18.42; Cl161 9.61 9.38 18.42"}, "run_times": ["relaxations with the learned potential PET-MAD and D3(BJ) (158 atoms): 41 s on 8 vCPUs (Intel Xeon).", "search for the step's paths with the learned potential PET-MAD and D3(BJ) (161 atoms): 1,036 s on 16 vCPUs (Intel Xeon).", "r²SCAN+rVV10 relaxation in our DFT code, with the learned potential PET-MAD choosing the steps, 4 runs (158 to 161 atoms): 86 to 283 s each on 16 vCPUs (AMD EPYC, Intel Xeon).", "r²SCAN+rVV10 single point in our DFT code, with a search for lower electronic states, 6 runs (158 to 161 atoms): 111 to 365 s each on 16 vCPUs (AMD EPYC, Intel Xeon).", "r²SCAN+rVV10 relaxation of a molecule in our DFT code, with the learned potential PET-MAD choosing the steps (3 atoms): 22 s on 8 vCPUs (Intel Xeon).", "r²SCAN+rVV10 single point of a molecule in our DFT code, with a search for lower electronic states (3 atoms): 21 s on 8 vCPUs (AMD EPYC).", "r²SCAN+rVV10 search for saddles and their ends in our DFT code, with the learned potential PET-MAD choosing the steps (161 atoms): 228 s on 16 vCPUs (AMD EPYC).", "rev-vdW-DF2 single point of a molecule in our DFT code, with a search for lower electronic states (3 atoms): 19 s on 8 vCPUs (AMD EPYC).", "RPBE single point of a molecule in our DFT code, with a search for lower electronic states (3 atoms): 12 s on 8 vCPUs (AMD EPYC).", "HSE06-D3(BJ) single point of a molecule in our DFT code, with a search for lower electronic states (3 atoms): 21 s on 8 vCPUs (AMD EPYC).", "ωB97M-V single point of a molecule in our DFT code, with a search for lower electronic states (3 atoms): 47 s on 8 vCPUs (AMD EPYC).", "rev-vdW-DF2 single point in our DFT code, with a search for lower electronic states (158 atoms): 224 s on 16 vCPUs (Intel Xeon).", "RPBE single point in our DFT code, with a search for lower electronic states (158 atoms): 229 s on 16 vCPUs (Intel Xeon).", "HSE06-D3(BJ) single point in our DFT code, with a search for lower electronic states (158 atoms): 552 s on 16 vCPUs (AMD EPYC).", "ωB97M-V single point in our DFT code, with a search for lower electronic states (158 atoms): 88 s on one H100.", "rev-vdW-DF2 single points on 2 structures in our DFT code, with a search for lower electronic states (161 atoms): 162 s on 16 vCPUs (AMD EPYC).", "RPBE single points on 2 structures in our DFT code, with a search for lower electronic states (161 atoms): 190 s on 16 vCPUs (Intel Xeon).", "HSE06-D3(BJ) single points on 2 structures in our DFT code, with a search for lower electronic states (161 atoms): 1,864 s on 16 vCPUs (AMD EPYC).", "a run of our DFT code that needed more memory (161 atoms): 2,210 s on 16 vCPUs (Intel Xeon).", "ωB97M-V single points on 2 structures in our DFT code, with a search for lower electronic states (161 atoms): 3,597 s on 32 vCPUs (AMD EPYC).", "r²SCAN+rVV10 force constants by finite differences in our DFT code, 3 runs (158 to 161 atoms): 809 to 1,622 s each on 16 vCPUs (AMD EPYC, Intel Xeon).", "r²SCAN+rVV10 force constants by finite differences in our DFT code (3 atoms): 50 s on 8 vCPUs (AMD EPYC)."]}